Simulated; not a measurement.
{"series": "HfO2 with n Ca on cation sites and n anion vacancies, in a cell of 32 formula units, as a (111) film at 0% strain", "what_changes": "the number n", "about": "These values are gathered from the members' own records, and the series may have further members that aren't given here. A pair of members is compared in the methods that have both. The methods disagree on it if two put it in opposite orders, each by more than any stated margin, and it's otherwise too close to tell if one is within that margin. Signs are counted likewise. A percentage is null where the mean size is within the margin. Agreement between methods doesn't show that they're right.", "quantities": [{"quantity": "the monoclinic (P2₁/c) phase's energy over that of the polar phase in the film's named orientation, in meV per formula unit", "methods_and_checks": ["DFT, from structures that the learned potential PET-MAD proposed. Each semilocal functional has its own relaxations, and any other method is a single point on those of r²SCAN+rVV10. A film is a bulk cell, strained from its own composition's stress-free polar phase. This phase takes its lowest orientation on that plane in r²SCAN+rVV10, while the polar one that it's set against isn't turned. The other methods mostly keep that orientation, which needn't be their lowest. The nearest checks against measurements follow, for r²SCAN+rVV10. The tetragonal phase's energy over the monoclinic's at 0 K, against the heats of that change in hot HfO2 and ZrO2: 28% too high on 2 values (mark 30%); the change is 98% off. This missed our marks. Whether the dopants with which one lab found a high remanent polarisation (Y, La, Sr, Ba, Nd, Sm and Er) favour polar over monoclinic HfO2, at 6.25%, more than those with a low one (Al, Ga, In, Mg, Co and Ni): 42 of 42 pairs go the right way. This met our marks. The order within either group wasn't tested. Which way HfO2's phases move with more Y, Sr, Ba, Mg or Ce, against experiment: 5 of 6 go the right way. This met our marks. The wrong one is Mg's."]}, {"quantity": "the tetragonal (P4₂/nmc) phase's energy over that of the polar phase in the film's named orientation, in meV per formula unit", "methods_and_checks": ["DFT, from structures that the learned potential PET-MAD proposed. Each semilocal functional has its own relaxations, and any other method is a single point on those of r²SCAN+rVV10. A film is a bulk cell, strained from its own composition's stress-free polar phase. This phase takes its lowest orientation on that plane in r²SCAN+rVV10, while the polar one that it's set against isn't turned. The other methods mostly keep that orientation, which needn't be their lowest. The nearest checks against measurements follow, for r²SCAN+rVV10. The tetragonal phase's energy over the monoclinic's at 0 K, against the heats of that change in hot HfO2 and ZrO2: 28% too high on 2 values (mark 30%); the change is 98% off. This missed our marks. Whether the dopants with which one lab found a high remanent polarisation (Y, La, Sr, Ba, Nd, Sm and Er) favour polar over monoclinic HfO2, at 6.25%, more than those with a low one (Al, Ga, In, Mg, Co and Ni): 42 of 42 pairs go the right way. This met our marks. The order within either group wasn't tested. Which way HfO2's phases move with more Y, Sr, Ba, Mg or Ce, against experiment: 5 of 6 go the right way. This met our marks. The wrong one is Mg's."], "members": [{"member": "n = 0 (Hf32O64)", "r²SCAN+rVV10": 81.8, "r²SCAN": 83.0, "PBEsol": 75.9, "LDA": 69.6, "HSE06": 77.7}, {"member": "n = 1 (Hf31CaO63)", "note": "Its own record lists a doubt. The cell that is listed as tetragonal is so only on average. It has distorted with the cell's own period, and only 37% of the Hf and Zr that could have eight bonds keep them. An undistorted tetragonal phase would lie higher.", "r²SCAN+rVV10": 53.5, "r²SCAN": 54.0, "PBEsol": 49.0, "LDA": 39.8, "HSE06": 49.1}, {"member": "n = 2 (Hf30Ca2O62)", "note": "Its own record lists a doubt. The cell that is listed as tetragonal is so only on average. It has distorted with the cell's own period, and only 31% of the Hf and Zr that could have eight bonds keep them. An undistorted tetragonal phase would lie higher.", "r²SCAN": -8.7, "PBEsol": -10.9, "LDA": -16.0, "HSE06": -15.3}]}, {"quantity": "the best-oriented polar phase's energy over that of the polar phase in the film's named orientation, in meV per formula unit", "methods_and_checks": ["DFT, from structures that the learned potential PET-MAD proposed. Each semilocal functional has its own relaxations, and any other method is a single point on those of r²SCAN+rVV10. A film is a bulk cell, strained from its own composition's stress-free polar phase. This phase takes its lowest orientation on that plane in r²SCAN+rVV10, while the polar one that it's set against isn't turned. The other methods mostly keep that orientation, which needn't be their lowest. The nearest checks against measurements follow, for r²SCAN+rVV10. The tetragonal phase's energy over the monoclinic's at 0 K, against the heats of that change in hot HfO2 and ZrO2: 28% too high on 2 values (mark 30%); the change is 98% off. This missed our marks. Whether the dopants with which one lab found a high remanent polarisation (Y, La, Sr, Ba, Nd, Sm and Er) favour polar over monoclinic HfO2, at 6.25%, more than those with a low one (Al, Ga, In, Mg, Co and Ni): 42 of 42 pairs go the right way. This met our marks. The order within either group wasn't tested. Which way HfO2's phases move with more Y, Sr, Ba, Mg or Ce, against experiment: 5 of 6 go the right way. This met our marks. The wrong one is Mg's."], "members": [{"member": "n = 0 (Hf32O64)", "r²SCAN+rVV10": 0.0, "r²SCAN": 0.0, "PBEsol": 0.0, "LDA": 0.0, "HSE06": 0.0}, {"member": "n = 1 (Hf31CaO63)", "r²SCAN+rVV10": 0.0, "r²SCAN": 0.0, "PBEsol": 0.0, "LDA": 0.0, "HSE06": 0.0}, {"member": "n = 2 (Hf30Ca2O62)", "r²SCAN+rVV10": 0.0, "r²SCAN": 0.0, "PBEsol": 0.0, "LDA": 0.0, "HSE06": 0.0}], "agreement": {"margin": 2.0, "all methods": {"on_each_member's_sign": {"agree": 0, "disagree": 0, "too_close_to_tell": 3}, "on_each_pair's_order": {"agree": 0, "disagree": 0, "too_close_to_tell": 3}}, "r²SCAN against r²SCAN+rVV10": {"on_each_member's_sign": {"agree": 0, "disagree": 0, "too_close_to_tell": 3}, "on_each_pair's_order": {"agree": 0, "disagree": 0, "too_close_to_tell": 3}, "mean_difference": 0.0, "mean_absolute_difference_as_percent_of_the_mean_size": null, "mean_absolute_difference_in_changes_between_members_as_percent_of_their_mean_size": null}, "PBEsol against r²SCAN+rVV10": {"on_each_member's_sign": {"agree": 0, "disagree": 0, "too_close_to_tell": 3}, "on_each_pair's_order": {"agree": 0, "disagree": 0, "too_close_to_tell": 3}, "mean_difference": 0.0, "mean_absolute_difference_as_percent_of_the_mean_size": null, "mean_absolute_difference_in_changes_between_members_as_percent_of_their_mean_size": null}, "LDA against r²SCAN+rVV10": {"on_each_member's_sign": {"agree": 0, "disagree": 0, "too_close_to_tell": 3}, "on_each_pair's_order": {"agree": 0, "disagree": 0, "too_close_to_tell": 3}, "mean_difference": 0.0, "mean_absolute_difference_as_percent_of_the_mean_size": null, "mean_absolute_difference_in_changes_between_members_as_percent_of_their_mean_size": null}, "HSE06 against r²SCAN+rVV10": {"on_each_member's_sign": {"agree": 0, "disagree": 0, "too_close_to_tell": 3}, "on_each_pair's_order": {"agree": 0, "disagree": 0, "too_close_to_tell": 3}, "mean_difference": 0.0, "mean_absolute_difference_as_percent_of_the_mean_size": null, "mean_absolute_difference_in_changes_between_members_as_percent_of_their_mean_size": null}}}, {"quantity": "the polar phase's gap, in eV", "methods_and_checks": ["DFT, from structures that the learned potential PET-MAD proposed. Each semilocal functional has its own relaxations, and any other method is a single point on those of r²SCAN+rVV10. A film is a bulk cell, strained from its own composition's stress-free polar phase. The gap counts a defect's level. The nearest checks against measurements follow. The HSE06 gap, against a film of Hf0.5Zr0.5O2: 6% too high on 1 value (mark 10%). This met our marks."], "members": [{"member": "n = 0 (Hf32O64)", "r²SCAN+rVV10": 4.98, "r²SCAN": 4.98, "PBEsol": 4.38, "LDA": 4.37, "HSE06": 6.14}, {"member": "n = 1 (Hf31CaO63)", "r²SCAN+rVV10": 4.05, "r²SCAN": 4.13, "PBEsol": 3.64, "LDA": 3.59, "HSE06": 5.21}, {"member": "n = 2 (Hf30Ca2O62)", "r²SCAN+rVV10": 4.0, "r²SCAN": 4.09, "PBEsol": 3.6, "LDA": 3.55, "HSE06": 5.16}], "agreement": {"margin": 0.03, "all methods": {"on_each_member's_sign": {"agree": 3, "disagree": 0}, "on_each_pair's_order": {"agree": 3, "disagree": 0}}, "r²SCAN against r²SCAN+rVV10": {"on_each_member's_sign": {"agree": 3, "disagree": 0}, "on_each_pair's_order": {"agree": 3, "disagree": 0}, "mean_difference": 0.0567, "mean_absolute_difference_as_percent_of_the_mean_size": 1.3, "mean_absolute_difference_in_changes_between_members_as_percent_of_their_mean_size": 9.2}, "PBEsol against r²SCAN+rVV10": {"on_each_member's_sign": {"agree": 3, "disagree": 0}, "on_each_pair's_order": {"agree": 3, "disagree": 0}, "mean_difference": -0.47, "mean_absolute_difference_as_percent_of_the_mean_size": 10.8, "mean_absolute_difference_in_changes_between_members_as_percent_of_their_mean_size": 20.4}, "LDA against r²SCAN+rVV10": {"on_each_member's_sign": {"agree": 3, "disagree": 0}, "on_each_pair's_order": {"agree": 3, "disagree": 0}, "mean_difference": -0.507, "mean_absolute_difference_as_percent_of_the_mean_size": 11.7, "mean_absolute_difference_in_changes_between_members_as_percent_of_their_mean_size": 16.3}, "HSE06 against r²SCAN+rVV10": {"on_each_member's_sign": {"agree": 3, "disagree": 0}, "on_each_pair's_order": {"agree": 3, "disagree": 0}, "mean_difference": 1.16, "mean_absolute_difference_as_percent_of_the_mean_size": 26.7, "mean_absolute_difference_in_changes_between_members_as_percent_of_their_mean_size": 0.0}}}, {"quantity": "the barrier to uniform reversal by the tetragonal structure, in meV per formula unit", "methods_and_checks": ["DFT, from structures that the learned potential PET-MAD proposed. Each semilocal functional has its own relaxations, and any other method is a single point on those of r²SCAN+rVV10. A film is a bulk cell, strained from its own composition's stress-free polar phase. A barrier is its top over the starting state, so it leaves out the larger climb from any lower structure on the way. Barriers have no measured values. The nearest checks against measurements follow, for r²SCAN+rVV10. The steepest slope of a uniform reversal's energy against its polarisation, on the route where it's least, against the coercive fields along c of (111) HfO2 films with Ce, Y or Zr: 7.7 times as large on 5 values (mark 50%). This missed our marks. Films switch by nuclei and moving walls."], "members": [{"member": "n = 0 (Hf32O64)", "r²SCAN+rVV10": 86.2, "r²SCAN": 85.0, "PBEsol": 80.4, "LDA": 79.7, "HSE06": 81.0}, {"member": "n = 1 (Hf31CaO63)", "r²SCAN+rVV10": 66.8, "r²SCAN": 70.2, "PBEsol": 62.1, "LDA": 61.2, "HSE06": 62.6}, {"member": "n = 2 (Hf30Ca2O62)", "r²SCAN+rVV10": 58.3, "r²SCAN": 54.9, "PBEsol": 52.1, "LDA": 54.4, "HSE06": 50.4}], "agreement": {"margin": 2.0, "all methods": {"on_each_member's_sign": {"agree": 3, "disagree": 0}, "on_each_pair's_order": {"agree": 3, "disagree": 0}}, "r²SCAN against r²SCAN+rVV10": {"on_each_member's_sign": {"agree": 3, "disagree": 0}, "on_each_pair's_order": {"agree": 3, "disagree": 0}, "mean_difference": -0.4, "mean_absolute_difference_as_percent_of_the_mean_size": 3.8, "mean_absolute_difference_in_changes_between_members_as_percent_of_their_mean_size": 24.4}, "PBEsol against r²SCAN+rVV10": {"on_each_member's_sign": {"agree": 3, "disagree": 0}, "on_each_pair's_order": {"agree": 3, "disagree": 0}, "mean_difference": -5.57, "mean_absolute_difference_as_percent_of_the_mean_size": 7.9, "mean_absolute_difference_in_changes_between_members_as_percent_of_their_mean_size": 5.4}, "LDA against r²SCAN+rVV10": {"on_each_member's_sign": {"agree": 3, "disagree": 0}, "on_each_pair's_order": {"agree": 3, "disagree": 0}, "mean_difference": -5.33, "mean_absolute_difference_as_percent_of_the_mean_size": 7.6, "mean_absolute_difference_in_changes_between_members_as_percent_of_their_mean_size": 9.3}, "HSE06 against r²SCAN+rVV10": {"on_each_member's_sign": {"agree": 3, "disagree": 0}, "on_each_pair's_order": {"agree": 3, "disagree": 0}, "mean_difference": -5.77, "mean_absolute_difference_as_percent_of_the_mean_size": 8.2, "mean_absolute_difference_in_changes_between_members_as_percent_of_their_mean_size": 13.3}}}, {"quantity": "the barrier to uniform reversal across the cation planes, in meV per formula unit", "methods_and_checks": ["DFT, from structures that the learned potential PET-MAD proposed. Each semilocal functional has its own relaxations, and any other method is a single point on those of r²SCAN+rVV10. A film is a bulk cell, strained from its own composition's stress-free polar phase. A barrier is its top over the starting state, so it leaves out the larger climb from any lower structure on the way. Barriers have no measured values. The nearest checks against measurements follow, for r²SCAN+rVV10. The steepest slope of a uniform reversal's energy against its polarisation, on the route where it's least, against the coercive fields along c of (111) HfO2 films with Ce, Y or Zr: 7.7 times as large on 5 values (mark 50%). This missed our marks. Films switch by nuclei and moving walls."], "members": [{"member": "n = 0 (Hf32O64)", "r²SCAN+rVV10": 171.1, "r²SCAN": 184.4, "PBEsol": 173.4, "LDA": 171.7, "HSE06": 200.3}, {"member": "n = 1 (Hf31CaO63)", "r²SCAN+rVV10": 166.3, "r²SCAN": 177.3, "PBEsol": 166.6, "LDA": 163.7, "HSE06": 193.0}, {"member": "n = 2 (Hf30Ca2O62)", "r²SCAN+rVV10": 157.1, "r²SCAN": 165.7, "PBEsol": 156.1, "LDA": 157.2, "HSE06": 178.0}], "agreement": {"margin": 2.0, "all methods": {"on_each_member's_sign": {"agree": 3, "disagree": 0}, "on_each_pair's_order": {"agree": 3, "disagree": 0}}, "r²SCAN against r²SCAN+rVV10": {"on_each_member's_sign": {"agree": 3, "disagree": 0}, "on_each_pair's_order": {"agree": 3, "disagree": 0}, "mean_difference": 11.0, "mean_absolute_difference_as_percent_of_the_mean_size": 6.7, "mean_absolute_difference_in_changes_between_members_as_percent_of_their_mean_size": 33.6}, "PBEsol against r²SCAN+rVV10": {"on_each_member's_sign": {"agree": 3, "disagree": 0}, "on_each_pair's_order": {"agree": 3, "disagree": 0}, "mean_difference": 0.533, "mean_absolute_difference_as_percent_of_the_mean_size": 0.7, "mean_absolute_difference_in_changes_between_members_as_percent_of_their_mean_size": 23.6}, "LDA against r²SCAN+rVV10": {"on_each_member's_sign": {"agree": 3, "disagree": 0}, "on_each_pair's_order": {"agree": 3, "disagree": 0}, "mean_difference": -0.633, "mean_absolute_difference_as_percent_of_the_mean_size": 0.7, "mean_absolute_difference_in_changes_between_members_as_percent_of_their_mean_size": 22.9}, "HSE06 against r²SCAN+rVV10": {"on_each_member's_sign": {"agree": 3, "disagree": 0}, "on_each_pair's_order": {"agree": 3, "disagree": 0}, "mean_difference": 25.6, "mean_absolute_difference_as_percent_of_the_mean_size": 15.5, "mean_absolute_difference_in_changes_between_members_as_percent_of_their_mean_size": 59.3}}}, {"quantity": "the barrier on the lowest free path found, in meV per formula unit", "methods_and_checks": ["DFT, from structures that the learned potential PET-MAD proposed. Each semilocal functional has its own relaxations, and any other method is a single point on those of r²SCAN+rVV10. A film is a bulk cell, strained from its own composition's stress-free polar phase. A barrier is its top over the starting state, so it leaves out the larger climb from any lower structure on the way. On a free path the rows of atoms needn't reverse in step, so its barrier depends on the cell's size. The main method is r²SCAN+rVV10. The other methods have only the saddle that is highest in the main one. Barriers have no measured values. The nearest checks against measurements follow, for r²SCAN+rVV10. The steepest slope of a uniform reversal's energy against its polarisation, on the route where it's least, against the coercive fields along c of (111) HfO2 films with Ce, Y or Zr: 7.7 times as large on 5 values (mark 50%). This missed our marks. Films switch by nuclei and moving walls."], "members": [{"member": "n = 0 (Hf32O64)", "r²SCAN+rVV10": 62.4, "r²SCAN": 66.7, "PBEsol": 61.2, "LDA": 61.1}, {"member": "n = 1 (Hf31CaO63)", "r²SCAN+rVV10": 52.9, "r²SCAN": 52.5, "PBEsol": 50.4, "LDA": 53.7, "HSE06": 51.0}, {"member": "n = 2 (Hf30Ca2O62)", "r²SCAN+rVV10": 28.0, "r²SCAN": 32.9, "PBEsol": 29.2, "LDA": 27.7, "HSE06": 36.2}]}, {"quantity": "the polarisation that reverses by the tetragonal structure, in μC/cm²", "methods_and_checks": ["DFT, from structures that the learned potential PET-MAD proposed. Each semilocal functional has its own relaxations, and any other method is a single point on those of r²SCAN+rVV10. A film is a bulk cell, strained from its own composition's stress-free polar phase. The nearest checks against measurements follow, for r²SCAN+rVV10. The polarisation by the tetragonal route, against spontaneous ones inferred from Y-doped HfO2 films: 12% off on 3 values (mark 20%). This met our marks. That polarisation, against √3 times the remanent one of (111) HfO2 films with Ce, Y or Zr: 2.1 times as large on 5 values (mark 20%); the changes are 46% off; 2 of 2 go the right way. This missed our marks. A remanent value counts only the part of a film that is polar and switches."], "members": [{"member": "n = 0 (Hf32O64)", "r²SCAN+rVV10": 53.9, "r²SCAN": 52.1, "PBEsol": 54.4, "LDA": 56.8}, {"member": "n = 1 (Hf31CaO63)", "r²SCAN+rVV10": 49.4, "r²SCAN": 47.9, "PBEsol": 49.9, "LDA": 52.1}, {"member": "n = 2 (Hf30Ca2O62)", "r²SCAN+rVV10": 44.7, "r²SCAN": 43.4, "PBEsol": 45.2, "LDA": 47.3}], "agreement": {"margin": 0.3, "all methods": {"on_each_member's_sign": {"agree": 3, "disagree": 0}, "on_each_pair's_order": {"agree": 3, "disagree": 0}}, "r²SCAN against r²SCAN+rVV10": {"on_each_member's_sign": {"agree": 3, "disagree": 0}, "on_each_pair's_order": {"agree": 3, "disagree": 0}, "mean_difference": -1.53, "mean_absolute_difference_as_percent_of_the_mean_size": 3.1, "mean_absolute_difference_in_changes_between_members_as_percent_of_their_mean_size": 5.4}, "PBEsol against r²SCAN+rVV10": {"on_each_member's_sign": {"agree": 3, "disagree": 0}, "on_each_pair's_order": {"agree": 3, "disagree": 0}, "mean_difference": 0.5, "mean_absolute_difference_as_percent_of_the_mean_size": 1.0, "mean_absolute_difference_in_changes_between_members_as_percent_of_their_mean_size": 0.0}, "LDA against r²SCAN+rVV10": {"on_each_member's_sign": {"agree": 3, "disagree": 0}, "on_each_pair's_order": {"agree": 3, "disagree": 0}, "mean_difference": 2.73, "mean_absolute_difference_as_percent_of_the_mean_size": 5.5, "mean_absolute_difference_in_changes_between_members_as_percent_of_their_mean_size": 3.3}}}, {"quantity": "the polarisation that reverses across the cation planes, in μC/cm²", "methods_and_checks": ["DFT, from structures that the learned potential PET-MAD proposed. Each semilocal functional has its own relaxations, and any other method is a single point on those of r²SCAN+rVV10. A film is a bulk cell, strained from its own composition's stress-free polar phase. The nearest checks against measurements follow, for r²SCAN+rVV10. The polarisation by the tetragonal route, against spontaneous ones inferred from Y-doped HfO2 films: 12% off on 3 values (mark 20%). This met our marks. That polarisation, against √3 times the remanent one of (111) HfO2 films with Ce, Y or Zr: 2.1 times as large on 5 values (mark 20%); the changes are 46% off; 2 of 2 go the right way. This missed our marks. A remanent value counts only the part of a film that is polar and switches."], "members": [{"member": "n = 0 (Hf32O64)", "r²SCAN+rVV10": 68.1, "r²SCAN": 69.3, "PBEsol": 67.7, "LDA": 67.4}, {"member": "n = 1 (Hf31CaO63)", "r²SCAN+rVV10": 66.6, "r²SCAN": 67.7, "PBEsol": 66.3, "LDA": 66.1}, {"member": "n = 2 (Hf30Ca2O62)", "r²SCAN+rVV10": 64.8, "r²SCAN": 65.6, "PBEsol": 64.5, "LDA": 64.4}], "agreement": {"margin": 0.3, "all methods": {"on_each_member's_sign": {"agree": 3, "disagree": 0}, "on_each_pair's_order": {"agree": 3, "disagree": 0}}, "r²SCAN against r²SCAN+rVV10": {"on_each_member's_sign": {"agree": 3, "disagree": 0}, "on_each_pair's_order": {"agree": 3, "disagree": 0}, "mean_difference": 1.03, "mean_absolute_difference_as_percent_of_the_mean_size": 1.6, "mean_absolute_difference_in_changes_between_members_as_percent_of_their_mean_size": 12.1}, "PBEsol against r²SCAN+rVV10": {"on_each_member's_sign": {"agree": 3, "disagree": 0}, "on_each_pair's_order": {"agree": 3, "disagree": 0}, "mean_difference": -0.333, "mean_absolute_difference_as_percent_of_the_mean_size": 0.5, "mean_absolute_difference_in_changes_between_members_as_percent_of_their_mean_size": 3.0}, "LDA against r²SCAN+rVV10": {"on_each_member's_sign": {"agree": 3, "disagree": 0}, "on_each_pair's_order": {"agree": 3, "disagree": 0}, "mean_difference": -0.533, "mean_absolute_difference_as_percent_of_the_mean_size": 0.8, "mean_absolute_difference_in_changes_between_members_as_percent_of_their_mean_size": 9.1}}}]}